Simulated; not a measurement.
{"formula": "Y2Zn", "space_group": "I4/mmm", "property": "optical response and colour of a metal", "method": {"name": "r²SCAN", "program": "dft", "known_error": "In our tests on 21 metals, its reflectance near 633 nm missed the measured one by 4 percentage points in the median, but by 19 to 28 in copper, TiN and AuAl₂, and in an earlier test by 38 in VN."}, "notes": ["The spectrum is that of independent particles, without local fields or spin–orbit coupling. The free electrons' damping isn't calculated, but taken as 0.1 eV. The transitions between bands are smeared by 0.1 eV, and their lifetimes, which would smooth peaks and dips, are left out.", "A reflectance is a flat surface's at normal incidence, and the colour is that of its mirror reflection in daylight. They and ε are means over polarisations. The film is free-standing and has that mean ε, and the sunlight is AM1.5G. The sphere is far smaller than the wavelength, and a value for a range is a mean over photon energy. The dip is the lowest clear local minimum from 390 to 750 nm, and its place is only rough.", "These are the figures of the magnetic order that is given, and can change much with that order. The plasma energy and colour can be far off if the moments are false.", "The lowest plasmon is taken as the first energy at which ε₁ rises through zero with an ε₂ under 2, or under 5 if that zero is sharp. The strongest peak of energy loss can lie far higher. Over 8 eV ε₁ often grazes zero, so the plasmon can be many eV wide, and another zero could have counted. Its energy hasn't been tested against measurement.", "The remaining notes are on the crystal's structure and ground state.", "r²SCAN can give a metal moments that are too large, or that the real one lacks, and can choose the wrong order."], "caution": "The crystal's structure or ground state is in some doubt; see the notes after the results.", "values": {"unscreened_plasma_energy_of_free_electrons_eV": 2.59, "polarisation_of_plasmon_and_onset": "across c", "lowest_plasmon_eV": 12.61, "interband_onset_eV": null, "reflectance_percent": {"450 nm": 49, "550 nm": 47, "633 nm": 49, "650 nm": 50}, "permittivity_at_633_nm": {"ε1": -1.4, "ε2": 14}, "dip_in_reflectance": {"wavelength_nm": 580, "reflectance_percent": 46}, "interband_ε2": {"0.5 eV": 39, "0.75 eV": 41, "1 eV": 37, "1.25 eV": 31, "1.5 eV": 21, "2 eV": 13, "3 eV": 11, "5 eV": 5.0}, "plasmonic_quality_−ε1/ε2_at_633_nm": 0.11, "colour_CIELAB": {"L*": 75, "a*": -1, "b*": -1, "C*": 1}, "sunlight_absorbed_by_an_opaque_piece_percent": 45, "daylight_through_a_10_nm_film_percent": 32, "width_of_hyperbolic_range_eV": null, "absorption_of_a_small_sphere_in_water_um2_per_um3": {"400 to 700 nm": 20, "700 to 1350 nm": 6.3}, "mean_interband_ε2_from_800_to_2500_nm": 34}, "structure": {"cell": {"a": 3.576, "c": 12.357}, "sites": [["Y", "4e", 0, 0, 0.3572], ["Zn", "2a", 0, 0, 0]], "relaxed_in": "r²SCAN", "starting_structure": "a calculated one, made by putting other elements into a structure from the Materials Project or the Crystallography Open Database and relaxing it with the learned potential PET-OMat"}, "ground_state": {"method": "r²SCAN", "program": "dft", "energy_above_hull_meV_per_atom": 28, "magnetic_order": "antiferromagnetic"}, "notes_on_the_results": {"notes": ["The free electrons' plasma energy is 2.59 eV (2.8 across c and 2.1 along c). The plasmon is given for light polarised across c, where the crystal conducts best. That polarisation's ε₁ first rises through zero at 0.50 eV, but with an ε₂ of 48 that is too damped to count as a plasmon. The lowest zero that is sharp, or has little loss, is the plasmon at 12.61 eV.", "Up to 8 eV, the mean ε₂ of the transitions between bands has a local peak of 8.2 at 4.3 eV. For light polarised across c, the ε₂ of the transitions between bands is already over 1 at 0.3 eV, the lowest energy that is looked at, so no onset is given. A clear window, in which it stays under 1 just above the plasmon, is looked for only where the plasmon lies under 5 eV.", "At 633 nm, by axis, ε is −0.51 + 12i across c and −3.3 + 18i along c. Depending on the polarisation, it reflects 46% across c and 56% along c, a contrast of 10 points.", "Between 0.5 and 5 eV, a small sphere of it in water absorbs with its most prominent peak at 3.63 eV, where its cross-section for each volume is 56 μm² per μm³ and ε is −2.4 + 5.8i for the polarisation that absorbs most. By 5 eV that cross-section has risen further, to 103. The sphere's plasmon needs ε₁ near −3.5 and a small ε₂.", "From 1.97 eV to 2.60 eV, ε₁ is negative for one polarisation and positive for another, and that is the widest of several such stretches. But to count as hyperbolic it has to be larger in size than ε₂ in both, and no such range is 0.05 eV wide. Within that stretch it comes nearest at 2.31 eV, where ε is 2.6 + 14i across c and −4.3 + 15i along c.", "The order of its spins splits polarisations that the structure makes alike, so its contrast between polarisations and any hyperbolic range may owe something to that order, and aren't given as values.", "The remaining notes are on the crystal's structure and ground state.", "The crystal lies 28 meV per atom above another structure of this formula, one from OQMD in space group Pnma."]}, "run_times": {"this_property": ["r²SCAN single point with independent-particle optics (6 atoms, 1,600 k-points, 800-point k-mesh for the optics, 99 bands, k·p interpolation between the k-points, spin-polarised): 2.0 min on 16 vCPUs (AMD EPYC)."]}}